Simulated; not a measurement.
{"formula": "Pr2O2Te", "space_group": "I4/mmm", "property": "Seebeck coefficient against doping and temperature", "of": {"carriers": "holes"}, "method": {"name": "Boltzmann equation at a constant relaxation time, on HSE06's bands without spin–orbit coupling, as our own script fitted them to its levels and r²SCAN's", "program": "Our DFT code and BoltzTraP2 26.3.1", "known_error": "In our only tests with gaps over 1 eV in r²SCAN, on three oxides and TiCoSb, whose gaps reach 2.2 eV, it fell short of all 14 measured coefficients, typically by a third. Those tests were with spin–orbit coupling."}, "notes": ["BoltzTraP2 interpolated the bands from 437 k-points that symmetry leaves distinct, and misses further points near the edges by about 1 meV.", "Each mass is that of one parabolic band with as many holes and the same conductivity or Seebeck coefficient.", "The values without an axis are for grains of all orientations side by side.", "While one sign of carrier conducts, the coefficient depends on how the relaxation time changes with energy, and not on its length. The second set of values has scattering in proportion to the density of states, which in doped crystals missed measurements by more, nearly always falling short, and sometimes had the wrong sign.", "Doping only moves the Fermi level in the static crystal's bands, which is crude at 10²¹ per cm³. Phonon drag and polarons are left out, and whether the crystal can be so doped or so heated isn't calculated.", "The remaining notes are on the crystal's structure and ground state.", "Pr is calculated as trivalent, with its 4f electrons held in the core, so their moment and levels are left out. Its PAW file is pslibrary's, regenerated with an added f projector that was set by agreement with VASP.", "Pr's filled 4f level can really lie above the anions' bands, and narrow the gap greatly.", "The gap in r²SCAN is usually too narrow, unless a real 4f level lies inside it.", "With spin–orbit coupling a gap in r²SCAN is usually too narrow, so it needn't be nearer the real one than the gap without.", "The ground state's values with spin–orbit coupling are our DFT code's without it, plus the changes that VASP finds in r²SCAN, since our DFT code can't add it with our PAW files that hold 4f electrons in the core."], "caution": "Some of these results are doubtful; see the notes after them.", "structure": {"cell": {"a": 4.097, "c": 13.063}, "sites": [["Pr", "4e", 0, 0, 0.3406], ["O", "4d", 0, 0.5, 0.25], ["Te", "2a", 0, 0, 0]], "relaxed_in": "r²SCAN", "starting_structure": "a measured one from the Crystallography Open Database"}, "values": {"net_doping_per_cm3": [1e+18, 1e+19, 1e+20, 1e+21], "seebeck_coefficient_microvolt_per_K": {"300 K": [625, 428, 235, 74], "600 K": [708, 510, 314, 131], "900 K": [753, 555, 357, 166]}, "seebeck_coefficient_with_scattering_by_density_of_states_microvolt_per_K": {"300 K": [569, 373, 190, 54], "600 K": [669, 471, 277, 107], "900 K": [726, 528, 332, 153]}, "seebeck_coefficient_by_axis_microvolt_per_K": {"a": {"300 K": [627, 429, 237, 75], "600 K": [710, 512, 315, 132], "900 K": [754, 556, 359, 168]}, "c": {"300 K": [601, 403, 211, 54], "600 K": [675, 477, 280, 93], "900 K": [709, 510, 312, 115]}}, "conductivity_over_relaxation_time_1e18_per_ohm_m_s": {"300 K": [0.057, 0.57, 5.6, 52], "600 K": [0.053, 0.53, 5.3, 50], "900 K": [0.051, 0.51, 5.1, 49]}, "conductivity_over_relaxation_time_by_axis_1e18_per_ohm_m_s": {"a": {"300 K": [0.081, 0.81, 8.0, 75], "600 K": [0.077, 0.77, 7.6, 73], "900 K": [0.074, 0.74, 7.3, 71]}, "c": {"300 K": [0.0091, 0.091, 0.86, 5.9], "600 K": [0.0068, 0.068, 0.66, 5.1], "900 K": [0.0054, 0.054, 0.53, 4.3]}}, "fermi_level_below_the_valence_band_top_eV": {"300 K": [-0.12, -0.06, 0.0, 0.12], "600 K": [-0.3, -0.18, -0.06, 0.11], "900 K": [-0.5, -0.32, -0.14, 0.08]}, "conductivity_mass_in_electron_masses": {"300 K": [0.5, 0.5, 0.5, 0.54], "600 K": [0.53, 0.53, 0.53, 0.56], "900 K": [0.55, 0.55, 0.56, 0.58]}, "seebeck_mass_in_electron_masses": {"300 K": [2.8, 2.8, 2.8, 2.6], "600 K": [2.6, 2.6, 2.6, 2.5], "900 K": [2.5, 2.5, 2.5, 2.4]}, "highest_power_factor_over_relaxation_time_1e10_W_per_m_K2_s": {"300 K": 38, "600 K": 87, "900 K": 130}, "doping_at_that_power_factor_per_cm3": {"300 K": 3e+20, "600 K": 7e+20, "900 K": 1e+21}, "seebeck_coefficient_at_that_power_factor_microvolt_per_K": {"300 K": 150, "600 K": 156, "900 K": 166}, "gap_of_these_bands_eV": 2.35}, "ground_state": {"method": "r²SCAN", "program": "our DFT code", "energy_above_hull_meV_per_atom": 0, "magnetic_order_without_4f_moments": "none"}, "notes_on_the_results": {"notes": ["The bands are r²SCAN's, corrected by a fit to HSE06's own levels at 60 k-points. Near the edges the fit misses a point that is left out of it by about 1 meV, on average.", "The bands have a gap of 2.35 eV, against a gap of 2.05 eV in r²SCAN. The 4f electrons of Pr are held in the core. That leaves out their moments, which would scatter the carriers, and their levels, which may lie in the gap and trap them.", "Within 0.3 eV of their top, the valence bands have maxima at a point near k = (0.37, 0, 0) (4 valleys) and at Γ (one valley, 0.20 eV lower). Here k is in the reciprocal axes of the conventional cell. Valleys with a barrier of under 15 meV between them count as one.", "These bands leave out spin–orbit coupling, which our DFT code can't give with the PAW files that we made to hold 4f in the core. It would change the coefficient wherever it splits or moves a band's edge. In VASP's r²SCAN, the bands have a gap of 1.94 eV with it, and a gap of 2.06 eV without.", "The highest power factor is sought among the dopings of 10¹⁷ to 10²¹ per cm³ that give the coefficient the carriers' own sign, and leave the Fermi level within 0.5 eV of the gap. At 900 K it is still rising at one of those limits.", "The remaining notes are on the crystal's structure and ground state.", "The ground state's band edges weren't searched for again with spin–orbit coupling, so its gap with that may be too wide."]}, "run_times": {"this_property": ["Our DFT code, r²SCAN single point with band energies, 5 runs (5 atoms, 100 k-points): from 6 s (bands at 12 k-points) to 12 s (bands at 254 k-points) on 4 vCPUs (AMD EPYC), summing to 42 s.", "Gaussian-process model of a hybrid's correction to the bands, 3 runs: 2 s each on 4 vCPUs (AMD EPYC), summing to 6 s.", "Our DFT code, HSE06 single point with band energies, 2 runs (5 atoms, 75 k-points, light settings): 98 s (bands at 20 k-points) and 2.5 min (bands at 28 k-points) on 16 vCPUs (AMD EPYC).", "BoltzTraP2, band interpolation and Boltzmann transport (5 atoms, 5 bands, 437 irreducible k-points): 5 s on 4 vCPUs (AMD EPYC).", "BoltzTraP2, band interpolation and search for valleys (5 atoms, 5 bands, 437 irreducible k-points): 3 s on 4 vCPUs (AMD EPYC).", "Together these used 69 vCPU-minutes."]}}